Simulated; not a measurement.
{"formula": "LiGeBS4", "space_group": "I-4", "property": "elastic stiffness", "method": {"name": "r²SCAN, from the stresses under strains of about 1% with the atoms relaxed, at 0 K", "program": "dft", "known_error": "In our tests of r²SCAN on semiconductors and insulators without moments, the bulk modulus was typically 6% from the measured one (167 crystals), and the shear modulus 4%, mostly too high (57)."}, "notes": ["The constants are the independent ones, in Voigt's notation, with x along a and y in the plane of a and b.", "The first three moduli are a polycrystal's, as Hill's means of Reuss's and Voigt's bounds, and they give the sound speeds and the Debye temperature. The hydrostatic bulk modulus is a single crystal's, in the limit of zero pressure. The minimum conductivity is Cahill's estimate of what vibrations alone would carry in the same solid fully disordered, at high temperature, and isn't the crystal's.", "An elastically stable crystal can still have unstable vibrations.", "The remaining notes are on the crystal's structure and ground state.", "The gap in r²SCAN is typically 20 to 30% too narrow, by our tests."], "structure": {"cell": {"a": 5.559, "c": 8.654}, "sites": [["Li", "2a", 0, 0, 0], ["Ge", "2b", 0, 0, 0.5], ["B", "2c", 0, 0.5, 0.25], ["S", "8g", 0.1997, 0.2718, 0.3588]], "relaxed_in": "r²SCAN", "starting_structure": "a calculated one from the Open Quantum Materials Database"}, "values": {"bulk_modulus_GPa": 46.7, "shear_modulus_GPa": 26.1, "young_modulus_GPa": 65.9, "poisson_ratio": 0.26, "elastically_stable": true, "elastic_constants_GPa": {"C11": 79.3, "C12": 16.0, "C13": 40.8, "C33": 69.1, "C44": 38.9, "C66": 23.2, "C16": -4.5}, "density_g_per_cm3": 2.72, "hydrostatic_bulk_modulus_GPa": 46.3, "bulk_modulus_bounds_GPa": [46.3, 47.0], "shear_modulus_bounds_GPa": [23.3, 28.9], "universal_anisotropy_index": 1.2, "bulk_over_shear_modulus": 1.79, "young_moduli_along_x_y_z_GPa": [53.4, 53.4, 34.2], "linear_compressibilities_along_x_y_z_per_TPa": [8.69, 8.69, 4.21], "longitudinal_sound_speed_km_per_s": 5.48, "transverse_sound_speed_km_per_s": 3.1, "mean_sound_speed_km_per_s": 3.45, "debye_temperature_K": 384, "minimum_lattice_thermal_conductivity_W_per_m_K": 0.91}, "ground_state": {"method": "r²SCAN", "program": "dft", "energy_above_hull_meV_per_atom": 3, "magnetic_order": "none"}, "run_times": {"this_property": ["r²SCAN relaxation in a fixed cell for the elastic constants, 3 runs (7 atoms, 128 k-points): from 14 s (2 steps) to 19 s (5 steps) on 4 vCPUs (Intel Xeon), summing to 52 s.", "r²SCAN relaxation in a fixed cell for the elastic constants, 2 runs (7 atoms, 128 k-points, 5 steps): 11 to 15 s each on 16 vCPUs (Intel Xeon).", "Together these used 10 vCPU-minutes."]}}